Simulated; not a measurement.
{"formula": "WMoS4", "space_group": "Amm2", "property": "refractive index and optical absorption", "method": {"name": "r²SCAN+rVV10 by independent particles, moved to HSE06's gap, without excitons, local fields, phonons or spin–orbit coupling", "program": "dft", "known_error": "In our tests on 54 crystals with direct gaps over 1.2 eV, it missed the refractive index measured below the gap by 3% on average, while Abbe numbers were about a quarter too high, and absorption near the edge was often only half the measured."}, "notes": ["Local fields would lower the index and the absorption most for light polarised perpendicular to its layers. In our tests on four layered semiconductors, that index less the one within the layers was 0.2 to 0.6 too high, so a large birefringence may be half the real one, and a small one many times too small or of the wrong sign. If p, d or f levels of W form a band edge, spin–orbit coupling mixes them, which can shrink the spread between polarisations.", "The onsets share the error of HSE06's gap. In our tests on 150 semiconductors to which it gave 1 to 4 eV, HSE06 missed the measured gap by 0.3 eV on average, and was up to about 1 eV too narrow in ionic ones.", "Coordinates of k are in the reciprocal axes of the conventional cell.", "The remaining notes are on the crystal's structure and ground state.", "The gap in r²SCAN+rVV10 is typically 20 to 30% too narrow, by our tests."], "caution": "Some of these results are doubtful; see the notes after them.", "structure": {"cell": {"a": 3.179, "b": 12.642, "c": 5.488}, "sites": [["W", "2a", 0, 0, 0], ["Mo", "2b", 0.5, 0, 0.4978], ["S", "4d", 0, 0.1233, 0.3319], ["S", "4e", 0.5, 0.1231, 0.8329]], "relaxed_in": "r²SCAN+rVV10", "starting_structure": "a calculated one from the Open Quantum Materials Database"}, "values": {"refractive_index_at_long_wavelengths": 3.34, "electronic_permittivity": 11.2, "refractive_index_at_589_nm": 4.05, "refractive_index_at_589_nm_by_polarisation": {"along a": 4.51, "along b": 3.0, "along c": 4.46}, "birefringence_at_long_wavelengths": 0.765, "birefringence_at_589_nm": 1.507, "abbe_number": null, "onset_of_direct_absorption_at_1_per_μm_eV": 2.15, "onset_above_band_gap_eV": 0.62, "onset_of_direct_absorption_at_10_per_μm_eV": 2.26, "direct_absorption_at_589_nm_per_μm": 0, "efficiency_of_an_ideal_solar_cell_0.5_μm_thick_by_direct_absorption_percent": 12.7}, "ground_state": {"method": "r²SCAN+rVV10", "program": "dft", "energy_above_hull_meV_per_atom": 3, "magnetic_order": "none"}, "notes_on_the_results": {"notes": ["Every transition is moved up by 0.37 eV, which makes the least direct gap 2.14 eV, as in HSE06. The band gap in HSE06 is 1.53 eV, and without phonons nothing is absorbed between the two.", "The transition across r²SCAN+rVV10's least direct gap, at a point near k = (0.33, 0, 0), is allowed: its Kane energy 2|p|²/m is 1.46 eV, as a mean over polarisations (2.1 along a, 0.00 along b and 2.3 along c).", "Some polarisation reaches 1 per μm at 2.14 eV, and at 2.86 eV all of them do, a spread of 0.72 eV. By axis, it is first reached at 2.15 eV along a, 2.86 eV along b and 2.14 eV along c.", "Up to 9 eV, the mean ε₂, smoothed, has peaks of 17 at 3.6 eV and 12 at 5.4 eV.", "The mean index rises by 0.2977 from 656 to 486 nm, for an Abbe number of 10.3, which doesn't count, since the crystal absorbs at or near those wavelengths.", "Sunlight (AM1.5G) offers 28.0 mA/cm² above the band gap of 1.53 eV, of which a film 500 nm thick on a mirror, with no reflection at its front, absorbs 11.5 by direct transitions. With only the radiative loss of a perfect absorber with that gap, a film's efficiency would be 12.7%. With so indirect a gap a real film also absorbs with a phonon's help, as silicon does, and could be far more efficient.", "Spin–orbit coupling, which is left out, narrows the least direct gap by 0.19 eV, and may move the onsets by as much. The absorption at 589 nm could then be much stronger.", "The remaining notes are on the crystal's structure and ground state.", "The crystal's relaxation moved far from the starting structure."]}, "run_times": {"this_property": ["HSE06 single point with band energies (6 atoms, 150 k-points, bands at 5 k-points): 15 s on 16 vCPUs (AMD EPYC).", "r²SCAN+rVV10 single point with independent-particle optics, 2 runs (6 atoms, 168 k-points): 18 s (1 k-point for the optics, 21 empty bands) and 2.2 min (33 empty bands) on 4 vCPUs (AMD EPYC).", "Together these used 14 vCPU-minutes."]}}